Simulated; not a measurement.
{"formula": "Pu3HfO7", "space_group": "Cmcm", "property": "orbital make-up of the electronic states", "method": {"name": "r²SCAN+U (U = 1 eV on Pu), with Löwdin's projections of the states", "program": "dft", "known_error": "We haven't tested it with a U on an f shell, and without a U another choice of orbitals often changes a share by 10 to 60% of itself, and typically moves a centre by 0.1 eV, or by 0.3 for an early metal's d and 0.7 for a metal's p."}, "notes": ["The DFT code projects the states on free atoms' orbitals, made orthogonal by Löwdin's method, and our own script averages over energy, so counts and shares are approximate.", "A shell's centre is the mean energy of the middle 80% of its filled states, over all its element's atoms, and its marks are the means around their 10% and 90% points. Its count includes its share of the bonds, so a formally empty shell has one too.", "What a shell has below the lowest energy that is counted, as in the 2s bands of N, O and F, is left out, so its count can be short.", "Energies are from the valence-band top, and states are counted down to −12 eV. A shell may have gaps between its marks, so its centre is a mean and needn't be a level. Weight in a distant band can pull a mark far out, and the centre too.", "The U lowers the filled states of the shell that it acts on and raises the empty ones, so these figures depend on its size.", "In reality the 5f states of Pu are much changed by spin–orbit coupling and by correlation, which are left out, so their figures are only a rough guide.", "The shares of the highest filled and the lowest empty state are means over any states that are degenerate with them. Those within 0.3 eV can differ, since a flatter band nearby can outweigh that state.", "The rest of the states lies in shells that aren't named, such as most elements' outer s, or in no orbital, as between the atoms. Most metals' empty p shells aren't projected on, so their neighbours' counts and shares take in part of that weight.", "The d shell of Pu is wide enough to take in part of the neighbours' states, so its weight in the filled states can be too high.", "These states are calculated without spin–orbit coupling, which would split Hf 5d.", "The remaining notes are on the crystal's structure and ground state.", "The ground state's band edges weren't searched for again with spin–orbit coupling, so its gap with that may be too wide. The ground state's two gaps alone don't show whether spin–orbit coupling has inverted the bands.", "r²SCAN+U can choose the wrong magnetic order, or give one to a crystal that really has none."], "caution": "The crystal's structure or ground state is in some doubt; see the notes after the results.", "structure": {"cell": {"a": 7.59, "b": 10.796, "c": 7.668}, "sites": [["Pu", "4a", 0, 0, 0], ["Pu", "8g", 0.2336, 0.2651, 0.25], ["Hf", "4b", 0, 0.5, 0], ["O", "4c", 0, 0.1373, 0.25], ["O", "4c", 0, 0.4266, 0.25], ["O", "4c", 0, 0.869, 0.25], ["O", "16h", 0.2074, 0.3738, 0.5306]], "relaxed_in": "r²SCAN+U (U = 1 eV on Pu)", "starting_structure": "a guess, made by putting other elements into another crystal's structure, and relaxing or resizing it with learned potentials"}, "values": {"filled_shells": {"Pu 6d": {"electrons_per_atom": 1.2, "centre_eV": -5.02, "lower_mark_eV": -6.1, "upper_mark_eV": -3.4}, "Pu 5f": {"electrons_per_atom": 5.0, "centre_eV": -1.56, "lower_mark_eV": -3.9, "upper_mark_eV": -0.3}, "Hf 5d": {"electrons_per_atom": 1.7, "centre_eV": -5.39, "lower_mark_eV": -6.4, "upper_mark_eV": -3.8}, "O 2p": {"electrons_per_atom": 4.8, "centre_eV": -4.39, "lower_mark_eV": -5.9, "upper_mark_eV": -3.0}}, "shares_within_0.3_eV_of_the_valence_band_top_percent": {"Pu 5f": 91, "O 2p": 5, "Pu 6d": 2, "the rest": 1}, "shares_within_0.3_eV_of_the_conduction_band_bottom_percent": {"Pu 5f": 85, "O 2p": 11, "Pu 6d": 2, "the rest": 2}, "shares_of_the_highest_filled_state_percent": {"Pu 5f": 90, "O 2p": 5, "Pu 6d": 2, "the rest": 2}, "shares_of_the_lowest_empty_state_percent": {"Pu 5f": 88, "O 2p": 8, "Pu 6d": 2, "the rest": 2}}, "ground_state": {"method": "r²SCAN+U", "program": "dft", "energy_above_hull_meV_per_atom": 11, "magnetic_order": "antiferromagnetic"}, "notes_on_the_results": {"notes": ["The remaining notes are on the crystal's structure and ground state.", "The ground state's moments on plutonium are the spins alone, without the orbital moments that spin–orbit coupling brings. The real moments on plutonium, and their order, may be quite different, or they may vanish.", "The electrons with a U may settle in several states, and this is the lowest that a search found in this cell."]}, "run_times": {"this_property": ["r²SCAN+U single point with density of states (44 atoms, 48 k-points, 384-point k-mesh for the density of states, spin-polarised): 8.0 min on 16 vCPUs (Intel Xeon)."]}}